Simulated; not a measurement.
{"formula": "TaI4", "space_group": "C2/m", "property": "relaxed structure and formation energy", "method": {"name": "r²SCAN+rVV10", "program": "our DFT code", "known_error": "On crystals of molecules or chains in our tests, it missed measured formation enthalpies by 0.07 eV per atom and volumes by 3% on average. Its competing phases and elements may have used any of our builds. Put on one zero, their energies agreed within 0.13 meV per atom in nine of ten, but about one magnetic run in fifty ended in another state."}, "notes": ["A learned potential took the relaxation's first steps, and DFT finished it. No distortion of lower symmetry was looked for, except any that an order of spins or orbitals brings, so the crystal may be unstable against one.", "The values with spin–orbit coupling rest on a further run, with no atom moved. All the others leave it out. In our tests on six compounds, our DFT code and VASP differed by 0.01 eV per atom on average in the coupling's effect on the formation energy.", "The hull is built from a list of measured and predicted phases of these elements, in the same method. Most of those were relaxed by a learned potential and then loosely by DFT, which in a few left the potential's cell as it was.", "In our tests the cohesive energies of 22 transition metals missed by 0.4 eV per atom on average, and a compound carries its elements' errors in proportion.", "A label such as I1 counts that element's sites, in the structure's order.", "The formation energy is relative to bcc Ta and solid I₂.", "With spin–orbit coupling a gap in r²SCAN+rVV10 is usually too narrow, so it needn't be nearer the real one than the gap without."], "caution": "Some of these results are doubtful; see the notes after them.", "structure": {"cell": {"a": 13.346, "b": 7.683, "c": 9.414, "beta": 131.55}, "sites": [["Ta", "4g", 0, 0.2107, 0], ["I", "4i", 0.2202, 0, 0.1762], ["I", "4i", 0.3125, 0, 0.8488], ["I", "8j", 0.0357, 0.2439, 0.3169]], "relaxed_in": "r²SCAN+rVV10", "before_relaxation": {"source": "a guess, made by putting other elements into another crystal's structure, and relaxing or resizing it with learned potentials", "space_group": "C2/m", "cell": {"a": 13.891, "b": 7.684, "c": 9.483, "beta": 130.88}, "sites": [["Ta", "4g", 0, 0.2094, 0], ["I", "4i", 0.2092, 0, 0.1631], ["I", "4i", 0.3182, 0, 0.8579], ["I", "8j", 0.0427, 0.2453, 0.3202]]}}, "values": {"formation_energy_eV_per_atom": -0.524, "energy_above_hull_meV_per_atom": 9, "cohesive_energy_eV_per_atom": 3.35, "band_gap_eV": 0.7, "gap_is_direct": false, "least_direct_gap_eV": 0.71, "density_g_per_cm3": 6.33, "volume_Å3_per_atom": 36.12, "magnetic_order": "none", "formation_energy_with_spin_orbit_eV_per_atom": -0.511, "band_gap_with_spin_orbit_eV": 0.49, "least_direct_gap_with_spin_orbit_eV": 0.49, "dimensions_of_bonding": 1, "is_polar": false, "nearest_neighbours_Å": {"Ta–I": 2.7}, "neighbours": {"Ta": "6 I (2 at 2.70, 2 at 2.75 and 2 at 2.92 Å) and 1 Ta at 3.24 Å [TaI₆ octahedron, angles 81 to 108°]", "I1": "2 Ta at 2.75 Å (72° apart)", "I2": "2 Ta at 2.92 Å (99° apart)", "I3": "1 Ta at 2.70 Å"}, "lowest_mixture_of_other_formulas": [{"formula": "TaI5", "space_group": "Pnma", "share_of_atoms": 0.75, "formation_energy_eV_per_atom": -0.528, "structure_is_from": "the Materials Project"}, {"formula": "Ta3I7", "space_group": "Cmce", "share_of_atoms": 0.25, "formation_energy_eV_per_atom": -0.549, "structure_is_from": "the Materials Project"}], "energy_above_that_mixture_meV_per_atom": 9}, "notes_on_the_results": {"notes": ["With a gap as narrow as this crystal's, r²SCAN+rVV10 can put the wrong valley lowest, as it does in Ge.", "Through its 6 I, Ta shares edges with 2 Ta.", "The strongest bonds, judged by their lengths, form chains, and the shortest contact between those is I–I at 4.00 Å.", "Another structure of this formula, one built by analogy with a form of NbI₄, in space group Cmc2_1, lies 1 meV per atom below the crystal, which counts as a tie, and has nearly the same volume.", "Another structure of this formula, one from the Materials Project in space group P-1, lies 1 meV per atom above the crystal, which counts as a tie, and its volume is about 6% larger.", "No lower state came from starting with parallel or opposed spins.", "The band gap is indirect, from a point near k = (0.25, 0, −0.3) to Γ. At their nearest, the two edges' k-points lie 0.20 Å⁻¹ apart. The least direct gap lies at Γ. Here k is in the reciprocal axes of the conventional cell.", "At its size, the gap in r²SCAN+rVV10 is typically 20 to 40% too narrow, by our tests, and can be under half the real one."]}, "run_times": {"relaxation_and_ground_state": ["The learned potential PET-MAD, first guess at the structure, which DFT may not use (10 atoms): 18 s on 4 vCPUs (AMD EPYC).", "Our DFT code, r²SCAN+rVV10 single point, 4 runs (10 atoms): from 13 s (32 k-points) to 26 s (32 k-points, spin-polarised, light settings) on 4 vCPUs (Intel Xeon), summing to 79 s.", "Our DFT code, r²SCAN+rVV10 single point (10 atoms, 128 k-points): 10 s on 16 vCPUs (Intel Xeon).", "Our DFT code, r²SCAN+rVV10 relaxation, 2 runs (10 atoms): 8 s (45 k-points, 7 steps) and 32 s (108 k-points, 2 steps) on 16 vCPUs.", "Our DFT code, r²SCAN+rVV10 single point with band energies, 2 runs (10 atoms, 72 k-points): 5 s (bands at 20 k-points) and 21 s (bands at 111 k-points) on 16 vCPUs.", "Our DFT code, r²SCAN+rVV10+SOC single point with band energies, 2 runs (10 atoms, 32 k-points): 9 s (with a search for the band edges over many further k-points) and 21 s (bands at 12 k-points) on 16 vCPUs.", "Together these used 35 vCPU-minutes."]}}